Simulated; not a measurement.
{"formula": "CsHI", "space_group": "Immm", "property": "electric field gradients and quadrupole couplings", "method": {"name": "r²SCAN+rVV10", "program": "dft", "known_error": "In our tests on 74 crystals, 83 quadrupole couplings of various elements lay typically 10% from the measured ones, and within 25% four times in five, though small ones can be far off."}, "notes": ["The gradients are for atoms at rest. Vzz is the tensor's principal value of largest size. A coupling is the size of eQVzz/h, for the isotope's tabulated quadrupole moment Q (Stone, IAEA, INDC(NDS)-0833, 2021).", "Spin–orbit coupling is left out, which can move the gradients at and beside I. In our tests it moved some heavy elements' by next to nothing, and Bi's in Bi₂Se₃ by over half.", "Our tests had no ²H.", "The remaining notes are on the crystal's structure and ground state.", "The gap in r²SCAN+rVV10 is typically 20 to 30% too narrow, by our tests.", "With spin–orbit coupling a gap in r²SCAN+rVV10 is usually too narrow, so it needn't be nearer the real one than the gap without."], "caution": "The crystal's structure or ground state is in some doubt; see the notes after the results.", "values": {"sites": {"Cs": {"Vzz_1e21_V_per_m2": 6.67, "asymmetry": 0.27, "isotope": "133Cs", "quadrupole_coupling_size_MHz": 0.554, "highest_NQR_line_MHz": 0.118}, "H": {"Vzz_1e21_V_per_m2": 3.04, "asymmetry": 0.02, "isotope": "2H", "quadrupole_coupling_size_MHz": 0.21, "highest_NQR_line_MHz": 0.159}, "I": {"Vzz_1e21_V_per_m2": -0.96, "asymmetry": 0.43, "Vzz_axis": "along c (towards a neighbouring Cs)", "isotope": "127I", "quadrupole_coupling_size_MHz": 16.0, "highest_NQR_line_MHz": 4.65}}}, "structure": {"cell": {"a": 5.229, "b": 5.495, "c": 17.496}, "sites": [["Cs", "4i", 0, 0, 0.3591], ["H", "4g", 0, 0.4317, 0], ["I", "4i", 0, 0, 0.143]], "relaxed_in": "r²SCAN+rVV10", "starting_structure": "a calculated one from the Alexandria database"}, "ground_state": {"method": "r²SCAN+rVV10", "program": "dft", "energy_above_hull_meV_per_atom": 76, "magnetic_order": "none"}, "notes_on_the_results": {"notes": ["By Löwdin's projections, I's p orbital along the axis of Vzz holds 1.84 electrons, and the two across it 1.80 each on average. These counts move charge from anions to cations, so they compare only between sites with like neighbours, and to about 0.03 electron. In our tests an imbalance of under 0.2 electron followed the gradient poorly.", "The remaining notes are on the crystal's structure and ground state.", "The crystal's strongest bonds, judged by their lengths, formed layers before its relaxation, and now form a three-dimensional network."]}, "run_times": {"this_property": ["r²SCAN+rVV10 single point with electric field gradients (6 atoms, 147 k-points): 19 s on 4 vCPUs (Intel Xeon).", "r²SCAN+rVV10 single point (6 atoms, 147 k-points): 21 s on 4 vCPUs (Intel Xeon).", "Together these used 2.7 vCPU-minutes."]}}